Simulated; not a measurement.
{"series": "Loss of H from MH2Me as a radical, in the gas", "what_changes": "the central atom, M", "about": "These values are gathered from the members' own records, and the series may have further members that aren't given here. A pair of members is compared in the methods that have both. The methods disagree on it if two put it in opposite orders, each by more than any stated margin, and it's otherwise too close to tell if one is within that margin. Signs are counted likewise. A percentage is null where the mean size is within the margin. Agreement between methods doesn't show that they're right.", "quantities": [{"quantity": "the reaction's enthalpy at 298 K, in kJ/mol", "methods_and_checks": ["Single points, in Gaussian bases, on PBE0-D3(BJ) structures, with shared vibrational and spin–orbit terms. CCSD(T) is in a triple-zeta basis, with MP2's correction to quadruple zeta. A member may never have been made. The check that follows covers only the members that are marked as within it. On 36 measured main-group bond enthalpies (nearly all to H, halogens or alkyls, and none of them to Ga or In), ωB97M-V is off by a mean of 10 kJ/mol (3.1%), and passes the marks that were set beforehand."], "members": [{"member": "BH2Me", "ωB97M-V": 439.8, "PBE0-D3(BJ)": 418.1, "r²SCAN-D4": 415.0, "ωB97M(2)": 437.0, "CCSD(T)": 435.3}, {"member": "AlH2Me", "ωB97M-V": 361.4, "PBE0-D3(BJ)": 334.2, "r²SCAN-D4": 338.2, "ωB97M(2)": 357.4, "CCSD(T)": 356.1}, {"member": "GaH2Me", "ωB97M-V": 336.8, "PBE0-D3(BJ)": 323.6, "r²SCAN-D4": 327.2, "ωB97M(2)": 339.0, "CCSD(T)": 341.3}, {"member": "InH2Me", "ωB97M-V": 302.2, "PBE0-D3(BJ)": 286.6, "r²SCAN-D4": 287.4, "ωB97M(2)": 300.0, "CCSD(T)": 299.8}], "agreement": {"margin": 4.0, "all methods": {"on_each_member's_sign": {"agree": 4, "disagree": 0}, "on_each_pair's_order": {"agree": 6, "disagree": 0}}, "PBE0-D3(BJ) against ωB97M-V": {"on_each_member's_sign": {"agree": 4, "disagree": 0}, "on_each_pair's_order": {"agree": 6, "disagree": 0}, "mean_difference": -19.4, "mean_absolute_difference_as_percent_of_the_mean_size": 5.4, "mean_absolute_difference_in_changes_between_members_as_percent_of_their_mean_size": 11.0}, "r²SCAN-D4 against ωB97M-V": {"on_each_member's_sign": {"agree": 4, "disagree": 0}, "on_each_pair's_order": {"agree": 6, "disagree": 0}, "mean_difference": -18.1, "mean_absolute_difference_as_percent_of_the_mean_size": 5.0, "mean_absolute_difference_in_changes_between_members_as_percent_of_their_mean_size": 12.3}, "ωB97M(2) against ωB97M-V": {"on_each_member's_sign": {"agree": 4, "disagree": 0}, "on_each_pair's_order": {"agree": 6, "disagree": 0}, "mean_difference": -1.7, "mean_absolute_difference_as_percent_of_the_mean_size": 0.8, "mean_absolute_difference_in_changes_between_members_as_percent_of_their_mean_size": 4.4}, "CCSD(T) against ωB97M-V": {"on_each_member's_sign": {"agree": 4, "disagree": 0}, "on_each_pair's_order": {"agree": 6, "disagree": 0}, "mean_difference": -1.92, "mean_absolute_difference_as_percent_of_the_mean_size": 1.2, "mean_absolute_difference_in_changes_between_members_as_percent_of_their_mean_size": 7.2}}}, {"quantity": "the length of the bond that breaks, in Å", "methods_and_checks": ["Relaxed in PBE0-D3(BJ), in the DFT code. On 33 measured gas-phase bond lengths, PBE0-D3(BJ) is off by a mean of 0.009 Å (0.5%), and passes the marks that were set beforehand."], "members": [{"member": "BH2Me", "PBE0-D3(BJ)": 1.198}, {"member": "AlH2Me", "PBE0-D3(BJ)": 1.589}, {"member": "GaH2Me", "PBE0-D3(BJ)": 1.56}, {"member": "InH2Me", "PBE0-D3(BJ)": 1.732}]}]}